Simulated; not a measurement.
{"formula": "PdRe2O8", "space_group": "P-3", "property": "band gap and magnetic moments under pressure", "method": {"name": "r²SCAN+rVV10, from cells of slightly less and more volume with the shape and atoms relaxed, at 0 K", "program": "dft", "known_error": "In our tests of r²SCAN on nine mostly stiff crystals without moments, the gap's dE/d ln V was on average 1.0 eV from the measured one and its dE/dP 7 meV per GPa, though a soft crystal's error per GPa can be many times that, and those tests say nothing of a magnet's slopes."}, "notes": ["Its molecules, chains or layers are only weakly bound to one another, so the modulus, and any slope per GPa, is rough.", "The slopes leave out spin–orbit coupling, which can change them.", "The remaining notes are on the crystal's structure and ground state.", "Without a U, the gap in r²SCAN+rVV10 of a compound with moments on an open d shell can be several times too narrow.", "r²SCAN+rVV10 can choose the wrong magnetic order, or give one to a crystal that really has none."], "caution": "Some of these results are doubtful; see the notes after them.", "values": {"gap_slope_with_pressure_meV_per_GPa": -111, "gap_slope_with_log_volume_eV": 2.14, "least_direct_gap_slope_with_log_volume_eV": 0.38, "log_moment_slope_with_log_volume": 0.08, "hydrostatic_bulk_modulus_GPa": 19.3}, "structure": {"cell": {"a": 5.338, "c": 7.121}, "sites": [["Pd", "1a", 0, 0, 0], ["Re", "2d", "1/3", "2/3", 0.2608], ["O", "2d", "1/3", "2/3", 0.4998], ["O", "6g", 0.0433, 0.344, 0.1791]], "relaxed_in": "r²SCAN+rVV10", "starting_structure": "a guess, made by putting other elements into another crystal's structure, and relaxing or resizing it with learned potentials"}, "ground_state": {"method": "r²SCAN+rVV10", "program": "dft", "energy_above_hull_meV_per_atom": 19, "band_gap_eV": 1.45, "band_gap_with_spin_orbit_eV": 1.43, "magnetic_order": "ferromagnetic", "kind_of_order_is_decided_in_this_method": false}, "notes_on_the_results": {"notes": ["With 2% less and more volume (steps of 0.02 in ln V), and the shape and atoms relaxed, in the same magnetic order, the pressure changes by +0.42 and −0.35 GPa, which is a bulk modulus of 19.3 GPa. Each 1% of volume changes a by 0.51% and c by −0.01%.", "The r²SCAN+rVV10 gap changes by −42 meV when squeezed and by +43 meV when stretched, so dE/d ln V is 2.14 eV and dE/dP is −111.1 meV per GPa.", "The least direct gap changes by −7 meV when squeezed and by +8 meV when stretched, so its dE/d ln V is 0.38 eV and its dE/dP is −19.9 meV per GPa.", "The integral of the spin density's size, which is 0.19 μB per atom, changes by −0.16% when squeezed and by +0.16% when stretched, so d ln m/d ln V is 0.08. The net moment doesn't change.", "A slope of under 1 eV in the volume is within the method's error, so even its sign is unsure.", "The remaining notes are on the crystal's structure and ground state.", "The magnetic order is undecided, since the lowest states are too close to rank with confidence.", "The gap depends on the order: in r²SCAN+rVV10 and on the same k-points, another state, with opposed spins and no net moment, has a gap that is 0.06 eV wider."]}, "run_times": {"this_property": ["r²SCAN+rVV10 relaxation in a fixed cell, 5 runs (11 atoms, 294 k-points, spin-polarised): from 10 s (3 steps) to 29 s (6 steps) on 16 vCPUs, summing to 72 s.", "r²SCAN+rVV10 single point with band energies, 3 runs (11 atoms, 294 k-points, spin-polarised): from 6 s to 15 s (both of those: bands at 54 k-points) on 16 vCPUs, summing to 33 s.", "Together these used 28 vCPU-minutes."]}}